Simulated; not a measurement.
{"formula": "In3Ta3O6(BO3)2", "space_group": "P-62m", "property": "orbital make-up of the electronic states", "method": {"name": "r²SCAN, with Löwdin's projections of the states", "program": "our DFT code", "known_error": "In our tests on 61 crystals, our DFT code and VASP agreed within 0.05 eV on a centre and 1 point on a share nine times in ten, but another choice of orbitals often changes a share by 10 to 60% of itself, and typically moves a centre by 0.1 eV, or by 0.3 for an early metal's d and 0.7 for a metal's p."}, "notes": ["Our DFT code projects the states on free atoms' orbitals, made orthogonal by Löwdin's method, and our own script averages over energy, so counts and shares are approximate.", "A shell's centre is the mean energy of the middle 80% of its filled states, over all its element's atoms, and its marks are the means around their 10% and 90% points. Its count includes its share of the bonds, so a formally empty shell has one too.", "What a shell has below the lowest energy that is counted, as in the 2s bands of N, O and F, is left out, so its count can be short.", "Energies are from the valence-band top, and states are counted down to −12 eV, or −17 for In 5s. A shell may have gaps between its marks, so its centre is a mean and needn't be a level. Weight in a distant band can pull a mark far out, and the centre too.", "The shares of the highest filled and the lowest empty state are means over any states that are degenerate with them. Those within 0.3 eV can differ, since a flatter band nearby can outweigh that state.", "The rest of the states lies in shells that aren't named, such as most elements' outer s, or in no orbital, as between the atoms. Most metals' empty p shells aren't projected on, so their neighbours' counts and shares take in part of that weight.", "These states are calculated without spin–orbit coupling, which would split In 5p and Ta 5d.", "The remaining notes are on the crystal's structure and ground state.", "The gap in r²SCAN is typically 20 to 30% too narrow, by our tests."], "values": {"filled_shells": {"In 5s": {"electrons_per_atom": 1.9, "centre_eV": -1.5, "lower_mark_eV": -5.6, "upper_mark_eV": -0.3}, "In 5p": {"electrons_per_atom": 0.5, "centre_eV": -4.13, "lower_mark_eV": -6.2, "upper_mark_eV": -1.7}, "Ta 5d": {"electrons_per_atom": 2.3, "centre_eV": -5.37, "lower_mark_eV": -7.6, "upper_mark_eV": -3.1}, "B 2p": {"electrons_per_atom": 1.1, "centre_eV": -6.18, "lower_mark_eV": -7.5, "upper_mark_eV": -3.9}, "O 2p": {"electrons_per_atom": 4.9, "centre_eV": -4.06, "lower_mark_eV": -7.3, "upper_mark_eV": -1.9}}, "shares_within_0.3_eV_of_the_valence_band_top_percent": {"In 5s": 67, "O 2p": 28, "Ta 5d": 2, "In 5p": 1, "the rest": 1}, "shares_within_0.3_eV_of_the_conduction_band_bottom_percent": {"Ta 5d": 88, "B 2p": 6, "O 2p": 4, "In 5p": 1, "the rest": 1}, "shares_of_the_highest_filled_state_percent": {"In 5s": 66, "O 2p": 32, "the rest": 1}, "shares_of_the_lowest_empty_state_percent": {"Ta 5d": 92, "B 2p": 7, "O 2p": 1}}, "structure": {"cell": {"a": 8.85, "c": 3.94}, "sites": [["In", "3f", 0.393, 0, 0], ["Ta", "3g", 0.7522, 0, 0.5], ["B", "2d", "1/3", "2/3", 0.5], ["O", "3f", 0.7414, 0, 0], ["O", "3g", 0.1772, 0, 0.5], ["O", "6k", 0.1917, 0.6909, 0.5]], "relaxed_in": "r²SCAN", "starting_structure": "a calculated one from the Open Quantum Materials Database"}, "ground_state": {"method": "r²SCAN", "program": "our DFT code", "energy_above_hull_meV_per_atom": 117, "magnetic_order": "none"}, "run_times": {"this_property": ["Our DFT code, r²SCAN single point with density of states (20 atoms, 112 k-points, 896-point k-mesh for the density of states): 39 s on 16 vCPUs (Intel Xeon)."]}}